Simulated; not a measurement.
{"material": "CaCdGe", "space_group": "P-62m (189)", "method": "Plane-wave PAW DFT in our DFT code, on a perfect, fully ordered crystal, which may really be disordered, or stable only at another pressure or temperature. The main method, r²SCAN, relaxed it at 0 K within its space group, and searched its primitive cell for a lower electronic or magnetic state. Its Fermi surface is in r²SCAN, PBEsol, LAK (the meta-GGA of Lebeda, Aschebrock and Kümmel), HSE06 and r²SCAN with spin–orbit coupling, all from that structure and any moments, with no further search. Spin–orbit coupling is left out unless it's named. The interpolated bands were cut into sheets at a row of energies, for a thermal mean at 295 K, and Chambers's formula was summed over the electrons' semiclassical orbits on them, without magnetic breakdown. Except in any section on phonons, the scattering isn't calculated. Every state is assumed to have either the same mean free path λ or the same relaxation time, whose size then cancels from the weak-field Hall coefficient.", "definitions": "The Hall tensor R is that of E = (R B) × J, and is negative for electrons. Its mean is a third of its trace. The Hall density is 1/|eR|, from that mean, and counts the carriers only for a single round pocket. ρλ is the resistivity times an equal path, and its mean is that of the mean conductivity. The Hall mobility is the size of the mean R over the mean resistivity, so in an anisotropic metal it mixes directions. It's left out where the anisotropy is extreme, or puts it above the mobility for every choice of axes. The ballistic conductance is per area of the named plane. x lies along a, y in the plane of a and b, and z at right angles to both.", "tests": "Our tests, as shares of a Hall tensor's largest component (or of 0.5e-10 m³/C, if that is more), for assumed scattering: in the main method, finer meshes and sheets moved about 4,000 metals' tensors at 0 K by a median 0.3%, about one in 100 by over 10%, and the worst by 56%. Our own sum over the triangles stands in for the orbits where the usual sheets failed, where ρλ differs over tenfold between directions, or where the tensors at 0 and 295 K lie very far apart. In PBEsol, VASP with BoltzTraP2 repeated 131 cells of up to 8 atoms within a median 2.5% for equal paths and 5% for equal times, though a tenth were over about 20% off, and the worst 73%. The finer settings moved the mean transverse magnetoresistance at 100 T nm by a median 0.3% of itself and up to 20%, where it's over 0.001%. HSE06's k-mesh is twice as coarse as the others', and neither it nor the phonons' meshes were tested.", "lab_check": "Our Hall coefficients missed their lab check, which was fixed beforehand for equal paths. In 15 nonmagnetic compounds at room temperature, two of them silicides and none an aluminide, the main method's differed from the measured ones by a median 59%, with one sign wrong, and 5 of 14 elements' signs were wrong too. For equal times the compounds' differed by 57%, with no sign wrong. With the phonons' own scattering they differed by 39%, with no sign wrong, in the 14 that gave a value. Most of the measurements are of films or were read off figures, and three doubtful ones were left out. Other studies of three of our worst misses, which we looked for only afterwards, differ from those used by up to tenfold and lie nearer to ours, so these figures may overstate our errors up to twofold.", "series": ["Crystals in P-62m with 3 Ca, 3 Cd and 1+2 X in the primitive cell: Hall coefficients"], "doubts": ["Some of these results are doubtful; see the notes after them."], "with_the_phonons'_scattering": "Its phonons weren't calculated, so its stability is unchecked too.", "Hall_coefficient_at_295_K_for_assumed_scattering_1e-10_m3_C": {"r²SCAN": {"equal_mean_free_paths": {"field along a": 6.27, "field along c": -195.0, "mean": -60.9}, "equal_relaxation_times": {"field along a": -36.2, "field along c": -104.0, "mean": -58.7}}, "PBEsol": {"equal_mean_free_paths": {"field along a": -45.6, "field along c": -53.3, "mean": -48.2}, "equal_relaxation_times": {"field along a": -30.1, "field along c": -0.68, "mean": -20.3}}, "LAK": {"equal_mean_free_paths": {"field along a": 230.0, "field along c": -540.0, "mean": -26.5}, "equal_relaxation_times": {"field along a": 192.0, "field along c": -385.0, "mean": -0.459}}, "HSE06": {"equal_mean_free_paths": {"field along a": 70.6, "field along c": -338.0, "mean": -65.5}, "equal_relaxation_times": {"field along a": -49.5, "field along c": -219.0, "mean": -106.0}}, "r²SCAN with spin–orbit coupling": {"equal_mean_free_paths": {"field along a": -14.4, "field along c": -185.0, "mean": -71.1}, "equal_relaxation_times": {"field along a": -68.9, "field along c": -83.1, "mean": -73.6}}}, "its_mean_for_equal_paths": {"sign": "All 5 methods with a value have it negative, though they share that assumption.", "range_across_methods_1e-10_m3_C": 44.6, "as_percent_of_their_mean_size": 82.0}, "from_that_mean": {"r²SCAN": {"sign": "as of electrons", "Hall_density_1e22_per_cm3": 0.103, "Hall_density_per_atom": 0.0236, "Hall_mobility_for_each_nm_of_path_cm2_V_s": 2.11}, "PBEsol": {"sign": "as of electrons", "Hall_density_1e22_per_cm3": 0.13, "Hall_density_per_atom": 0.0298, "Hall_mobility_for_each_nm_of_path_cm2_V_s": 4.54}, "HSE06": {"sign": "as of electrons", "Hall_density_1e22_per_cm3": 0.0953, "Hall_density_per_atom": 0.0219, "Hall_mobility_for_each_nm_of_path_cm2_V_s": 1.58}, "r²SCAN with spin–orbit coupling": {"sign": "as of electrons", "Hall_density_1e22_per_cm3": 0.0877, "Hall_density_per_atom": 0.0202, "Hall_mobility_for_each_nm_of_path_cm2_V_s": 2.51}}, "by_band_in_r²SCAN_for_equal_paths": {"about": "The bands near the Fermi level, upwards in energy, but for those with next to no part. Two that a screw axis sticks together on a face of the zone count as one.", "bands": [{"percent_of_the_conductivity": 0.1, "part_of_the_mean_Hall_coefficient_1e-10_m3_C": 0.707}, {"percent_of_the_conductivity": 49.6, "part_of_the_mean_Hall_coefficient_1e-10_m3_C": 164.0}, {"percent_of_the_conductivity": 50.3, "part_of_the_mean_Hall_coefficient_1e-10_m3_C": -226.0}]}, "magnetoresistance": {"about": "The rise of the resistivity in a field, in % and to no finer than 0.001, for equal paths. It depends only on the field times the path. A mean is over fields and currents along x, y and z. These values have no lab check.", "transverse_mean": {"r²SCAN": {"100 T nm": 4.1, "1000 T nm": 230.0}, "PBEsol": {"100 T nm": 3.4, "1000 T nm": 120.0}, "LAK": {"100 T nm": 8.5, "1000 T nm": 450.0}, "HSE06": {"100 T nm": 5.2, "1000 T nm": 310.0}, "r²SCAN with spin–orbit coupling": {"100 T nm": 4.0, "1000 T nm": 220.0}}, "longitudinal_mean": {"r²SCAN": {"100 T nm": 1.1, "1000 T nm": 16.0}, "PBEsol": {"100 T nm": 0.98, "1000 T nm": 15.0}, "LAK": {"100 T nm": 2.6, "1000 T nm": 21.0}, "HSE06": {"100 T nm": 1.4, "1000 T nm": 16.0}, "r²SCAN with spin–orbit coupling": {"100 T nm": 1.0, "1000 T nm": 16.0}}, "in_r²SCAN_at_100_T_nm": {"field along x": {"current along x": 1.6, "current along y": 5.8, "current along z": 4.7}, "field along y": {"current along x": 5.8, "current along y": 1.6, "current along z": 4.7}, "field along z": {"current along x": 1.8, "current along y": 1.8, "current along z": 0.091}}}, "Fermi_surface": {"r²SCAN": {"rho_lambda_1e-16_ohm_m2": {"along a": 339.0, "along c": 223.0, "mean": 289.0}, "mean_speed_1e5_m_s": 4.89, "ballistic_conductance_1e15_S_m2": {"(0001)": 0.0297, "(10-10)": 0.0233, "(11-20)": 0.0232, "(10-11)": 0.0285}}, "PBEsol": {"rho_lambda_1e-16_ohm_m2": {"along a": 118.0, "along c": 88.5, "mean": 106.0}, "mean_speed_1e5_m_s": 4.6, "ballistic_conductance_1e15_S_m2": {"(0001)": 0.076, "(10-10)": 0.0656, "(11-20)": 0.0657, "(10-11)": 0.0757}}, "LAK": {"rho_lambda_1e-16_ohm_m2": {"along a": 739.0, "along c": 518.0, "mean": 647.0}, "mean_speed_1e5_m_s": 4.28, "ballistic_conductance_1e15_S_m2": {"(0001)": 0.0129, "(10-10)": 0.0106, "(11-20)": 0.0105, "(10-11)": 0.0126}}, "HSE06": {"rho_lambda_1e-16_ohm_m2": {"along a": 522.0, "along c": 292.0, "mean": 414.0}, "mean_speed_1e5_m_s": 5.21, "ballistic_conductance_1e15_S_m2": {"(0001)": 0.0222, "(10-10)": 0.0156, "(11-20)": 0.0155, "(10-11)": 0.0206}}, "r²SCAN with spin–orbit coupling": {"rho_lambda_1e-16_ohm_m2": {"along a": 337.0, "along c": 215.0, "mean": 283.0}, "mean_speed_1e5_m_s": 4.73, "ballistic_conductance_1e15_S_m2": {"(0001)": 0.0307, "(10-10)": 0.0236, "(11-20)": 0.0235, "(10-11)": 0.0293}}}, "at_0_K": {"Hall_coefficient_1e-10_m3_C": {"r²SCAN": {"equal_mean_free_paths": {"field along a": 41.3, "field along c": -217.0, "mean": -44.9}, "equal_relaxation_times": {"field along a": -43.7, "field along c": -134.0, "mean": -73.7}}, "PBEsol": {"equal_mean_free_paths": {"field along a": -106.0, "field along c": -175.0, "mean": -129.0}, "equal_relaxation_times": {"field along a": -40.4, "field along c": -10.9, "mean": -30.6}}, "LAK": {"equal_mean_free_paths": {"field along a": 456.0, "field along c": -566.0, "mean": 115.0}, "equal_relaxation_times": {"field along a": 357.0, "field along c": -398.0, "mean": 105.0}}, "HSE06": {"equal_mean_free_paths": {"field along a": 91.2, "field along c": -335.0, "mean": -51.0}, "equal_relaxation_times": {"field along a": -36.1, "field along c": -233.0, "mean": -102.0}}, "r²SCAN with spin–orbit coupling": {"equal_mean_free_paths": {"field along a": 32.2, "field along c": -215.0, "mean": -50.3}, "equal_relaxation_times": {"field along a": -75.4, "field along c": -121.0, "mean": -90.7}}}, "largest_change_of_a_component_with_finer_meshes_and_sheets_in_r²SCAN": {"equal_mean_free_paths": {"1e-10_m3_C": 0.23, "percent_of_the_largest_component": 0.1}, "equal_relaxation_times": {"1e-10_m3_C": 0.17, "percent_of_the_largest_component": 0.1}}}, "copper_calculated_likewise": {"Hall_coefficient_at_295_K_1e-10_m3_C": {"with_the_phonons'_scattering": {"r²SCAN": -0.399, "PBEsol": -0.389, "RPBE": -0.477}, "equal_mean_free_paths": {"r²SCAN": -0.357, "PBEsol": -0.358, "LAK": -0.35, "HSE06": -0.375}, "equal_relaxation_times": {"r²SCAN": -0.452, "PBEsol": -0.453, "LAK": -0.444, "HSE06": -0.472}}, "transverse_magnetoresistance_at_100_T_nm_percent": {"r²SCAN": 0.027, "PBEsol": 0.027, "LAK": 0.027, "HSE06": 0.028}}, "structure_in_r²SCAN": {"conventional_cell": {"lengths_A": [7.3089, 7.3089, 4.4688], "angles_deg": [90.0, 90.0, 120.0]}, "primitive_vectors_A": [[7.3089, 0.0, 0.0], [-3.6544, 6.3297, 0.0], [0.0, 0.0, 4.4688]], "fractional_sites": [["Ca", 0.419, 0.0, 0.0], ["Ca", 0.0, 0.419, 0.0], ["Ca", 0.581, 0.581, 0.0], ["Cd", 0.7454, 0.0, 0.5], ["Cd", 0.0, 0.7454, 0.5], ["Cd", 0.2546, 0.2546, 0.5], ["Ge", 0.0, 0.0, 0.0], ["Ge", 0.3333, 0.6667, 0.5], ["Ge", 0.6667, 0.3333, 0.5]]}, "notes_on_the_results": {"doubts": ["In r²SCAN, LAK, HSE06 and r²SCAN with spin–orbit coupling its Fermi surface is small, so a slight shift of its bands or slight doping could change these values greatly.", "In HSE06 the program found a gap on its coarse mesh, and warned that it may be false.", "For a field along at least one axis, the Hall coefficient's sign depends on the scattering.", "In r²SCAN its bands' parts of the mean Hall coefficient for equal paths nearly cancel, so unequal scattering could change even its sign."]}, "run_times": ["r²SCAN relaxation of the crystal, with a search for lower electronic states, in our DFT code (9 atoms): 121 s on 32 vCPUs (AMD EPYC 9755).", "r²SCAN Fermi sheets at 295 K, with their orbits in a magnetic field, in our DFT code (9 atoms): 40 s on 16 vCPUs (AMD EPYC).", "r²SCAN Fermi sheets at 0 K, with their orbits in a magnetic field, in our DFT code, 2 runs (9 atoms): 39 to 45 s each on 16 vCPUs (Intel Xeon).", "PBEsol Fermi sheets at 295 K, with their orbits in a magnetic field, in our DFT code (9 atoms): 108 s on 16 vCPUs (Intel Xeon).", "PBEsol Fermi sheets at 0 K, with their orbits in a magnetic field, in our DFT code (9 atoms): 58 s on 16 vCPUs (Intel Xeon).", "LAK Fermi sheets at 295 K, with their orbits in a magnetic field, in our DFT code (9 atoms): 110 s on 16 vCPUs (Intel Xeon).", "LAK Fermi sheets at 0 K, with their orbits in a magnetic field, in our DFT code (9 atoms): 37 s on 16 vCPUs (Intel Xeon).", "HSE06 Fermi sheets at 295 K, with their orbits in a magnetic field, in our DFT code (9 atoms): 194 s on 16 vCPUs (Intel Xeon).", "HSE06 Fermi sheets at 0 K, with their orbits in a magnetic field, in our DFT code (9 atoms): 93 s on 16 vCPUs (Intel Xeon).", "r²SCAN with spin–orbit coupling Fermi sheets at 295 K, with their orbits in a magnetic field, in our DFT code (9 atoms): 145 s on 16 vCPUs (Intel Xeon).", "r²SCAN with spin–orbit coupling Fermi sheets at 0 K, with their orbits in a magnetic field, in our DFT code (9 atoms): 129 s on 16 vCPUs (Intel Xeon)."]}